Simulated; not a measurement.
{"step": "Ti(HF)(NH)F3* → Ti(NH)F3* + HF*", "face": "TiN(100)", "about": "Part of a network of reactions for the thermal atomic layer deposition of TiN on itself. The slab was cut from the crystal at rev-vdW-DF2's lattice (a = 4.230 Å), and is 6.4 Å thick, with its lowest 50% of atoms held and N and Ti outermost. In rev-vdW-DF2 it had the lowest surface energy of 6 endings with the film's own formula, of 6 low-index faces that aren't polar, each in its smallest cell. In rev-vdW-DF2's tests of this slab with Cl, CO and an adatom, a finer k-mesh than the energies' moved an energy of adsorption by up to 0.03 eV (1.4%), a wider cell (where the site was the same) by 0.010 eV (0.5%), and more held layers by 0.12 eV (6.2%), where the percentages are of those energies' mean size. Its low work function can bring the program's warning of density in the vacuum, but 7.5 Å more vacuum moved the energies of NH₃, NH₂ and Br by under 0.001 eV (0.1% of their binding). Vibrations are taken on a rigid slab, so by the reduced mass the stretch of a bond to one of its N, other than H's, can be a quarter or more too low.", "method": "Plane-wave PAW DFT in our DFT code. rev-vdW-DF2 made the structures and vibrations, from starts that learned potentials proposed, and r²SCAN+rVV10, optB88-vdW and RPBE are single points on those structures. optB88-vdW is close kin to rev-vdW-DF2, so their agreement shows little, and RPBE has no dispersion, so it binds large fragments too weakly. A star marks what is adsorbed. Each fragment is alone in its cell on a clean face, where a film that grows is crowded and rough. Energies are electronic, with no zero-point energy unless they say so. The slab is Ti48N48, with its lowest 48 atoms held, in a cell of 1.07 nm² by 25 Å, with a dipole correction. Its k-mesh is 2×2 shifted for structures and 3×3 for energies, which are extrapolated from a Gaussian smearing of 0.2 eV. Each energy had a search for lower electronic states. rev-vdW-DF2's also tested for a magnet, and the other methods have spin only where it found one. Wavenumbers are with the slab held still, so by the reduced mass the stretch of a bond to one of its atoms is too low, by up to about half where that atom is much the lighter. Reactants and products are each at their lowest found, and apart, from runs that aren't among those timed here. Atoms count as bonded within 1.22 times the sum of their covalent radii plus 0.1 Å, and hollows of different stacking aren't told apart.", "search": "The learned potential PET-MAD began 18 scans and 40 guesses with the bonds half made, and refined the lowest, which it also tried at 24 other places. Another learned potential climbed from 32 copies of the lowest tops. DFT tried 3 of the lowest paths, and a lower one may exist. Moves between sites and conformers are taken to be faster than the step. One calculator jumped between all these structures, which is the likely cause of any warning on its trajectory's energy.", "known_errors": ["Against 15 barriers of small molecules on Ru, Rh, Ir and NiAl, derived from measurements (three are those of functionals that match molecular beams, one of them RPBE), the mean absolute error was 0.41 eV (46% of the mean size) in rev-vdW-DF2, 0.50 (55%) in r²SCAN+rVV10, 0.35 (39%) in optB88-vdW and 0.16 (18%) in RPBE. On average rev-vdW-DF2 put the 7 from the gas 0.56 eV (77%) too low, the 5 splittings on the surface 0.29 eV (31%) too low and the 3 recombinations 0.28 eV (22%) too high. In rev-vdW-DF2, 29 differences between them of over 0.2 eV (0.87 on average) were 58% off, and 86% had the right sign. So rev-vdW-DF2 missed our pass mark (0.2 eV and 25%, with differences under 50% off and 85% right in sign). RPBE met it. Trends between faces are barely tested. No measured case had a halogen, a precursor or a large ligand, or was on Mo or a silicide.", "In all 26 whole reactions that were checked against tabulated enthalpies (of metal halides, carbonyls and RuO₄), all four methods put the way from the gaseous precursor to the film too far uphill, by a mean 1.6 to 1.9 eV a molecule (47% to 57% of the mean size). Their spread doesn't show this error, and how it's shared among the steps is unknown.", "A random 162 steps were searched again on PET-MAD alone, about three times as hard and from another seed. In rev-vdW-DF2 its top was over 0.1 eV lower (about 14% of a typical barrier) in 24, and that much higher in 11. Only 10 of the lower ones were converged saddles that lead to the products, and those were at most 0.5 eV lower.", "As a test of the program alone, VASP made r²SCAN+rVV10 single points on the same structures for 1099 steps of smaller fragments without spin. Its barriers differed from our DFT code's by a mean 0.004 eV (0.6% of their mean size), and by at most 0.03."], "outcome": "The top is a saddle that was converged on DFT's forces, with a negative curvature along its mode. DFT relaxations from its two sides gave the structures before and after it. Those could stop at 0.05 eV/Å, so either may be a shelf and no true minimum.", "top_above_the_reactants_eV": {"rev-vdW-DF2": 0.25, "r²SCAN+rVV10": 0.33, "optB88-vdW": 0.26, "RPBE": 0.09, "range": "0.24 eV, 103% of their mean size (0.08 eV without RPBE)"}, "rates": {"about": "By transition-state theory, at kT/h over the highest in free energy of the top and the two sides, with no tunnelling, diffusion or count of equivalent paths. Where two fragments meet, a constant is per site, and is to be multiplied by both coverages. The adsorbate's atoms vibrate harmonically on a rigid slab, with imaginary modes and those under 50 cm⁻¹ raised to that, which understates the entropy of what is loosely bound.", "°C": [200, 300, 400], "forward": {"rev-vdW-DF2_zero_point_change_to_the_top_eV": 0.0, "rev-vdW-DF2_prefactor_over_the_top_at_300_°C_per_s": "6.8e+12", "log10_rate_constant_per_s": {"rev-vdW-DF2": [10.1, 10.6, 11.0], "r²SCAN+rVV10": [9.3, 9.9, 10.4], "optB88-vdW": [10.0, 10.5, 10.9], "RPBE": [11.8, 12.0, 12.2], "range": [2.5, 2.1, 1.8], "range_without_RPBE": [0.8, 0.7, 0.6]}}}, "in_rev-vdW-DF2": {"apart": {"Ti(HF)(NH)F3*": "Ti to 1 N and 4 Ti; F to 1 Ti (×3); N to 1 Ti", "Ti(NH)F3*": "Ti to 1 N and 4 Ti; F to 1 Ti (×3); N to 1 Ti"}, "along_the_path": {"before": {"eV_against_the_top_on_the_structures_mesh": -0.26, "parting_Ti1–F2_Å": 2.23, "bonded": "Ti to 1 N and 4 Ti; F to 1 Ti (×3); N to 1 Ti"}, "top": {"eV_against_the_top_on_the_structures_mesh": 0.0, "parting_Ti1–F2_Å": 3.49, "bonded": "Ti to 1 N and 4 Ti; F to 1 Ti (×3); N to 1 Ti"}, "after": {"eV_against_the_top_on_the_structures_mesh": -0.51, "parting_Ti1–F2_Å": 4.36, "bonded": "Ti to 1 N and 4 Ti; F to 1 Ti (×4); N to 1 Ti"}}, "at_the_top": {"bonds_to_the_slab_Å": {"Ti1–N(s)": [1.91], "Ti1–Ti(s)": [2.81, 2.97, 2.97, 3.06], "F4–Ti(s)": [2.08], "F5–Ti(s)": [2.09], "F6–Ti(s)": [2.08], "N7–Ti(s)": [2.03]}, "own_bonds_Å": {"F2–H3": 0.95, "Ti1–F4": 1.98, "Ti1–F5": 2.1, "Ti1–F6": 1.98, "Ti1–N7": 1.83, "N7–H8": 1.02}, "bader_charge_e": -1.17, "bader_charges_e": {"Ti1": 2.0, "F2": -0.75, "H3": 0.71, "F4": -0.73, "F5": -0.77, "F6": -0.73, "N7": -1.27, "H8": 0.37}, "work_function_eV": {"clean": 3.17, "with_it": 4.64}, "d_band_centre_of_the_bonded_atoms_when_clean_eV": 0.79, "largest_move_of_a_slab_atom_Å": 0.24, "wavenumbers_cm-1": "39i 16 130 142 142 154 191 235 246 272 281 311 322 367 416 417 463 484 592 611 708 745 3424 3524", "structure_Å": "Ti1 0.00 0.00 1.94; F2 0.10 -2.31 4.55; H3 0.24 -2.41 3.62; F4 1.97 0.17 2.02; F5 0.41 -2.05 2.04; F6 -1.88 -0.60 2.02; N7 -0.36 1.79 2.08; H8 -0.51 2.54 2.76; Ti(s) -2.15 -0.56 -0.04; Ti(s) 0.46 -2.29 -0.04; Ti(s) 2.19 0.31 -0.04; Ti(s) -0.41 2.05 0.07; N(s) 0.02 -0.10 0.03"}}, "notes": ["HF* has no energy, as it relaxed to F* + H*."], "doubts": ["Some of these results are doubtful; see the notes after them."], "notes_on_the_results": {"doubts": ["No minimum was found for HF on this face, so the barrier leaves out the products. With HF as a gas they lie 0.61 eV above the reactants in rev-vdW-DF2, and 0.36 eV above this top, so freeing it takes at least that much more."]}, "run_times": ["a search for a fragment's poses with the learned potential PET-MAD (104 atoms): 775 s on 16 vCPUs (AMD EPYC).", "a search for a step's saddles with the learned potential PET-MAD (104 atoms): 1,384 s on 16 vCPUs (Intel Xeon).", "rev-vdW-DF2 search for a saddle and its ends in our DFT code, with the learned potential PET-MAD choosing the steps, 4 runs (104 atoms): 643 to 2,256 s each on 16 vCPUs (Intel Xeon).", "rev-vdW-DF2 relaxation of a slab in our DFT code (96 atoms): 72 s on 16 vCPUs (Intel Xeon).", "rev-vdW-DF2 single point on a slab in our DFT code, with a search for lower electronic states, 3 runs (96 to 104 atoms): 53 to 737 s each on 16 vCPUs (AMD EPYC, Intel Xeon).", "r²SCAN+rVV10 single point on a slab in our DFT code, with a search for lower electronic states, 2 runs (96 to 104 atoms): 141 to 152 s each on 16 vCPUs (AMD EPYC).", "optB88-vdW single point on a slab in our DFT code, with a search for lower electronic states, 2 runs (96 to 104 atoms): 53 to 64 s each on 16 vCPUs (AMD EPYC).", "RPBE single point on a slab in our DFT code, with a search for lower electronic states, 2 runs (96 to 104 atoms): 63 to 125 s each on 16 vCPUs (AMD EPYC, Intel Xeon).", "searches for saddles and their ends with a learned potential, and not DFT (104 atoms): 37 s on one shared H100.", "rev-vdW-DF2 force constants of an adsorbate by finite differences in our DFT code, 2 runs (104 atoms): 304 to 454 s each on 16 vCPUs (AMD EPYC)."]}